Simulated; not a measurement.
{"formula": "Y4Au3Al", "space_group": "Pmm2", "property": "electric field gradients and quadrupole couplings", "method": {"name": "r²SCAN", "program": "dft", "known_error": "These runs use's own PAW data, which differ from the ground state's."}, "notes": ["The gradients are for atoms at rest. Vzz is the tensor's principal value of largest size. A coupling is the size of eQVzz/h, for the isotope's tabulated quadrupole moment Q (Stone, IAEA, INDC(NDS)-0833, 2021). A site's number counts its element's sites in the structure's order.", "Spin–orbit coupling is left out, which can move the gradients at and beside Au. In our tests it moved some heavy elements' by next to nothing, and Bi's in Bi₂Se₃ by over half."], "caution": "Some of these results are doubtful; see the notes after them.", "structure": {"cell": {"a": 3.773, "b": 4.575, "c": 11.166}, "sites": [["Y", "1a", 0, 0, 0], ["Y", "1b", 0, 0.5, 0.2941], ["Y", "1c", 0.5, 0, 0.5069], ["Y", "1d", 0.5, 0.5, 0.7827], ["Au", "1a", 0, 0, 0.7313], ["Au", "1b", 0, 0.5, 0.5603], ["Au", "1c", 0.5, 0, 0.2224], ["Al", "1d", 0.5, 0.5, 0.0729]], "relaxed_in": "r²SCAN", "starting_structure": "a calculated one from the Alexandria database"}, "values": {"sites": {"Y1": {"Vzz_1e21_V_per_m2": 2.3, "asymmetry": 0.39}, "Y2": {"Vzz_1e21_V_per_m2": -1.62, "asymmetry": 0.12}, "Y3": {"Vzz_1e21_V_per_m2": -2.19, "asymmetry": 0.67}, "Y4": {"Vzz_1e21_V_per_m2": -1.9, "asymmetry": 0.07}, "Au1": {"Vzz_1e21_V_per_m2": 23.5, "asymmetry": 0.08, "Vzz_axis": "along a", "isotope": "197Au", "quadrupole_coupling_size_MHz": 310, "highest_NQR_line_MHz": 155}, "Au2": {"Vzz_1e21_V_per_m2": 21.4, "asymmetry": 0.07, "Vzz_axis": "along a", "isotope": "197Au", "quadrupole_coupling_size_MHz": 284, "highest_NQR_line_MHz": 142}, "Au3": {"Vzz_1e21_V_per_m2": 37.9, "asymmetry": 0.08, "Vzz_axis": "along a", "isotope": "197Au", "quadrupole_coupling_size_MHz": 501, "highest_NQR_line_MHz": 251}, "Al": {"Vzz_1e21_V_per_m2": 2.11, "asymmetry": 0.12, "isotope": "27Al", "quadrupole_coupling_size_MHz": 7.48, "highest_NQR_line_MHz": 2.24}}}, "ground_state": {"method": "r²SCAN", "program": "dft", "energy_above_hull_meV_per_atom": 25, "magnetic_order": "none"}, "notes_on_the_results": {"notes": ["By Löwdin's projections in the DFT code, Au1's d orbitals hold 9.57 electrons, and dxy + dx²−y² − (dxz + dyz)/2 − dz² is −0.03, with z along the axis of Vzz; Au2's d orbitals hold 9.56 electrons, and dxy + dx²−y² − (dxz + dyz)/2 − dz² is −0.03, with z along the axis of Vzz; Au3's d orbitals hold 9.55 electrons, and dxy + dx²−y² − (dxz + dyz)/2 − dz² is −0.04, with z along the axis of Vzz. These counts move charge from anions to cations, so they compare only between sites with like neighbours, and to about 0.03 electron. A positive imbalance makes Vzz more positive, but uneven p orbitals, which aren't counted, often outweigh it.", "The gradient at Au1, Au2 and Au3 is less sure than the known error says. Those of linear gold(I) were 11 to 38% too small, and those of square-planar gold(III) up to 1.9 mm/s off, most of all where the measured one is near zero.", "At Y1, Y2, Y3, Y4 and Al, a coarser mesh of k-points may change the gradient by up to a quarter, or by 0.04 × 10²¹ V/m² where it is small."]}, "run_times": {"this_property": ["r²SCAN single point with electric field gradients (8 atoms, 2,080 k-points): 2.2 min on 4 vCPUs (Intel Xeon).", "r²SCAN single point with electric field gradients on a coarser k-mesh as a check (8 atoms, 960 k-points): 2.3 min on 4 vCPUs (Intel Xeon).", "r²SCAN single point (8 atoms, 480 k-points): 51 s on 4 vCPUs (AMD EPYC).", "Together these used 22 vCPU-minutes."]}}